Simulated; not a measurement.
{"reaction": "Ta(NEt2)5 + H2O → Ta(NEt2)4(OH) + HNEt2", "what": "Exchange of NEt2 in pentakis(diethylamido)tantalum with H2O, in the gas", "ligands": {"NEt2": "diethylamido", "OH": "hydroxo"}, "about": "Each species is calculated as one uncharged molecule in vacuum, in its lowest form found, whatever its form in a real solid, liquid or vapour. Molecules are chosen to fill series, and some have never been made.", "series": ["Exchange of X in TaX5 with H2O, in the gas", "Exchange of NEt2 in Ta(NEt2)5 with a co-reactant, in the gas"], "method": {"program": "The DFT code, in Gaussian basis sets, with all electrons and scalar relativity (X2C).", "structures": "Shapes, conformers and spins were searched with the learned potential OrbMol-v2. The lowest few of each spin were then relaxed in PBE0-D3(BJ), which also gave the harmonic vibrations. That used x2c-TZVPPall on C and H, and the energies' basis on other atoms.", "energies": "Single points on those structures, each with a search for lower electronic states, in x2c-TZVPPall (quadruple zeta from K on) with added diffuse functions, and with no counterpoise correction. Open shells are unrestricted, and so is a singlet where that lowers it. Each species has the spin that is lowest in ωB97M-V, which is the main method. ωB97M(2) is a double hybrid.", "thermal_terms": "An ideal gas at 1 bar, of rigid rotors with PBE0-D3(BJ)'s unscaled harmonic vibrations. The entropy of modes under about 100 cm⁻¹ is damped by Grimme's formula. Only one conformer counts, so entropies and free energies of floppy molecules are rough. All the methods share these terms, and the spin–orbit shift.", "charges_and_bond_orders": "Intrinsic charges and spin populations come from the DFT code's own form of intrinsic atomic orbitals, and bond orders are Wiberg–Mayer indices in similar orbitals.", "spin_orbit_coupling": "Its shift is that of self-consistent two-component PBE0, in a triple-zeta basis with spin–orbit core potentials on heavy atoms. A light degenerate radical has its first-order lowering instead, and a free F, Cl or Br atom has its hydride's shift plus that lowering (an atom's from the DFT code's built-in PBE atom)."}, "check_against_measurements": "This reaction counts as unchecked, as the check had too few cases like it. On 30 measured exchange enthalpies (nearly all the mean, per ligand, of replacing all of a centre's halides, methyls or hydrides with HF or water), ωB97M-V is off by a mean of 5 kJ/mol (11%), and passes the marks that were set beforehand.", "check_of_the_search": "Of 139 random reactions that were searched again, with 2.5 times the effort and other random starts, 0 of 263 species and 2 of 32 saddles came out over 4 kJ/mol lower. The largest fall in a barrier was 41 kJ/mol (13%). The reaction enthalpies moved by a mean of 0.1 kJ/mol (0.04%). That leaves out 1 whose repeat hadn't ended.", "products_less_reactants": {"enthalpy_at_298_K_kJ_per_mol": {"ωB97M-V": -55.6, "PBE0-D3(BJ)": -56.5, "r²SCAN-D4": -65.0, "ωB97M(2)": -53.2}, "agreement": "The 4 values agree on its sign. They span 12 kJ/mol, or 21% of ωB97M-V's.", "its_parts_kJ_per_mol": {"ωB97M-V electronic energy": -57.3, "spin–orbit shift": 0.2, "PBE0-D3(BJ) zero-point energy": 4.4, "heating to 298 K": -3.0}, "PBE0-D3(BJ)_entropy_at_298_K_J_per_mol_K": 58, "ωB97M-V_Gibbs_energy_at_1_bar_kJ_per_mol": {"298 K": -73, "500 K": -84, "700 K": -95}, "D3(BJ)_dispersion's_part_of_PBE0's_value_kJ_per_mol": 39.3}, "barrier": {"path": "One step, in the reactant's spin, in which one molecule of the co-reactant binds to the centre, and passes a hydrogen to the leaving ligand's donor atom. No other mechanism was searched, and one may be faster. Any complex of the two reactants isn't calculated here. Where a Lewis acid meets a base such as NH3 or H2O, the barrier from their complex can be higher by 100 kJ/mol or more.", "search": "It's the lowest found in 48 tries with the learned potential OrbMol-v2, refined in PBE0-D3(BJ). Only the potential's own saddle, which lies close by, was followed downhill to both sides.", "check_against_measurements": "This kind of step is unchecked, as the check had no such case. A check on 9 measured activation energies (of β-hydride elimination from alkyls of B, Al and Ga, and of the decay of SiH4, Si2H6 and GeH4) missed its marks, as only 5 gave a saddle in PBE0. With ωB97M-V added for such saddles, 9 of the same cases give one, and ωB97M-V is off by a mean of 10 kJ/mol (6.3%), and most on Si2H6, whose saddle lies under its products. Its changes between like molecules are 83% off, and too few are clear for a verdict.", "notes": ["The saddle lies below the separate reactants, which first bind to each other."], "from_the_separate_reactants_to_the_saddle_without_tunnelling": {"enthalpy_at_298_K_kJ_per_mol": {"ωB97M-V": -0.2, "PBE0-D3(BJ)": 1.0, "r²SCAN-D4": -6.9, "ωB97M(2)": -0.9}, "agreement": "The 4 values leave its sign open, as at least one is within 4 kJ/mol of zero. They span 8 kJ/mol.", "its_parts_kJ_per_mol": {"ωB97M-V electronic energy": 0.3, "spin–orbit shift": 0.8, "PBE0-D3(BJ) zero-point energy": 5.9, "heating to 298 K": -7.1}, "PBE0-D3(BJ)_entropy_at_298_K_J_per_mol_K": -174, "ωB97M-V_Gibbs_energy_at_1_bar_kJ_per_mol": {"298 K": 52, "500 K": 87, "700 K": 121}, "D3(BJ)_dispersion's_part_of_PBE0's_value_kJ_per_mol": -13.3}, "saddle_in_PBE0-D3(BJ)": {"imaginary_wavenumber_cm⁻¹": 636, "breaking": [{"bond": "O–H", "length_Å": 1.117, "order": 0.51}, {"bond": "Ta–N", "length_Å": 2.265, "order": 0.45}], "forming": [{"bond": "N–H", "length_Å": 1.436, "order": 0.32}, {"bond": "Ta–O", "length_Å": 2.309, "order": 0.29}], "moving_hydrogen's_intrinsic_charge_e": 0.33, "centre's_intrinsic_charge_e": 1.58, "atoms_Å": "Ta 0.000 0.000 0.000; C -0.088 -2.316 3.180; C 0.844 -2.054 2.010; N 0.170 -1.893 0.727; C -0.219 -3.183 0.184; C 0.874 -3.898 -0.595; H 0.486 -2.460 4.099; H -0.698 -3.208 3.027; H -0.757 -1.468 3.325; H 1.428 -1.160 2.227; H 1.576 -2.871 1.941; H -0.549 -3.830 1.007; H -1.083 -3.064 -0.466; H 1.157 -3.310 -1.467; H 0.516 -4.873 -0.937; H 1.762 -4.072 0.017; C -4.136 1.186 -0.469; C -3.142 0.246 -1.135; N -2.205 -0.450 -0.252; C -2.897 -1.249 0.752; C -3.894 -2.263 0.208; H -4.785 0.665 0.237; H -4.777 1.637 -1.230; H -3.639 1.996 0.065; H -3.719 -0.484 -1.721; H -2.553 0.809 -1.856; H -3.422 -0.600 1.468; H -2.139 -1.772 1.331; H -4.262 -2.894 1.020; H -4.762 -1.792 -0.257; H -3.426 -2.912 -0.537; C 4.044 -0.840 0.934; C 2.972 -0.972 -0.140; N 2.014 0.124 -0.193; C 2.685 1.403 -0.408; C 3.664 1.454 -1.574; H 3.602 -0.722 1.925; H 4.660 -1.742 0.950; H 4.710 0.007 0.761; H 2.418 -1.890 0.015; H 3.466 -1.078 -1.115; H 1.915 2.157 -0.557; H 3.222 1.695 0.505; H 3.986 2.485 -1.730; H 3.201 1.103 -2.497; H 4.559 0.856 -1.398; C -0.133 3.975 -1.050; C -0.966 2.703 -1.108; N -0.219 1.492 -1.393; C 0.345 1.468 -2.726; C -0.656 1.486 -3.878; H -0.774 4.830 -0.822; H 0.628 3.910 -0.272; H 0.368 4.186 -1.997; H -1.773 2.850 -1.841; H -1.470 2.580 -0.151; H 1.030 2.316 -2.866; H 0.977 0.581 -2.810; H -1.248 2.402 -3.887; H -0.129 1.427 -4.832; H -1.361 0.651 -3.832; C 1.153 2.863 2.790; C 0.928 1.376 2.572; N -0.187 1.050 1.691; C -1.450 1.612 2.153; C -1.868 1.227 3.563; H 0.324 3.339 3.316; H 1.289 3.377 1.837; H 2.053 3.014 3.389; H 0.789 0.886 3.545; H 1.831 0.947 2.142; H -2.226 1.288 1.464; H -1.413 2.708 2.086; H -2.832 1.687 3.790; H -1.157 1.565 4.319; H -1.981 0.147 3.660; O -0.506 -1.305 -1.837; H -1.447 -1.136 -1.259; H -0.570 -0.791 -2.643"}}, "rates": {"method": "Transition-state theory for this one path, with no tunnelling or recrossing, for a free precursor molecule in 100 Pa of the co-reactant. It's capped where the step or its reverse would outrun the collisions of hard spheres 5 Å across. Where the two bind by over about 90 kJ/mol, most of the precursor can be held as their complex, and reacts more slowly than this. It's the forward rate alone, in the high-pressure limit, so a small molecule at a reactor's pressure can be far slower, and a surface far faster. The rates aren't checked against measurements, and an error of 10 kJ/mol changes one 8-fold at 300 °C. The methods share their entropies, whose error can be tenfold too, and isn't in the spread.", "200 °C": {"log10_of_the_rate_per_s": {"ωB97M-V": 0.9, "PBE0-D3(BJ)": 0.8, "r²SCAN-D4": 1.7, "ωB97M(2)": 1.0}, "spread_across_methods_in_powers_of_ten": 0.9, "in_ωB97M-V": {"set_by": "the saddle", "ΔH_kJ_per_mol": -1, "log10_of_the_prefactor_of_exp(−ΔH/RT)_per_s": 0.9}}, "300 °C": {"log10_of_the_rate_per_s": {"ωB97M-V": 1.0, "PBE0-D3(BJ)": 0.9, "r²SCAN-D4": 1.6, "ωB97M(2)": 1.1}, "spread_across_methods_in_powers_of_ten": 0.7, "in_ωB97M-V": {"set_by": "the saddle", "ΔH_kJ_per_mol": 0, "log10_of_the_prefactor_of_exp(−ΔH/RT)_per_s": 1.0}}, "400 °C": {"log10_of_the_rate_per_s": {"ωB97M-V": 1.1, "PBE0-D3(BJ)": 1.0, "r²SCAN-D4": 1.6, "ωB97M(2)": 1.2}, "spread_across_methods_in_powers_of_ten": 0.6, "in_ωB97M-V": {"set_by": "the saddle", "ΔH_kJ_per_mol": 0, "log10_of_the_prefactor_of_exp(−ΔH/RT)_per_s": 1.1}}}, "species": [{"species": "Ta(NEt2)5", "name": "pentakis(diethylamido)tantalum", "formula": "C20H50N5Ta", "spin": "singlet", "starts_relaxed": {"by the learned potential": 104, "by DFT, until clearly higher": 1}, "in_PBE0-D3(BJ)": {"bonds_to_the_centre": [{"ligand": "NEt2", "count": 2, "distances_Å": {"Ta–N": 2.021}, "bond_order": 0.91, "relaxed_force_constant_N_per_m": 277, "ligand's_intrinsic_charge_e": -0.3}, {"ligand": "NEt2", "count": 2, "distances_Å": {"Ta–N": 2.065}, "bond_order": 0.84, "relaxed_force_constant_N_per_m": 247, "ligand's_intrinsic_charge_e": -0.35}, {"ligand": "NEt2", "count": 1, "distances_Å": {"Ta–N": 1.985}, "bond_order": 1.05, "relaxed_force_constant_N_per_m": 346, "ligand's_intrinsic_charge_e": -0.24}], "angles_degrees": {"N–Ta–N": [86, 87, 91, 96, 97, 110, 112, 138, 166]}, "centre's_charge_e": {"intrinsic": 1.52, "Bader": 2.69}, "dipole_moment_D": 0.42, "highest_filled_level_eV": -5.27, "orbital_gap_eV": 5.03, "zero_point_energy_kJ_per_mol": 1830.6, "entropy_at_298_K_J_per_mol_K": 889, "strongest_harmonic_infrared_bands_[cm⁻¹,km/mol]": [[1043, 267], [2983, 158], [3046, 179], [3118, 217], [3128, 159]], "atoms_Å": "Ta 0.000 0.000 0.000; C -0.131 -3.186 2.614; C 0.780 -2.301 1.774; N 0.247 -1.950 0.473; C 0.150 -3.079 -0.417; C -0.095 -2.668 -1.854; H 0.336 -3.397 3.578; H -0.325 -4.142 2.125; H -1.091 -2.702 2.798; H 0.986 -1.383 2.333; H 1.751 -2.810 1.658; H 1.082 -3.667 -0.366; H -0.646 -3.768 -0.103; H -1.034 -2.119 -1.949; H -0.151 -3.542 -2.504; H 0.717 -2.034 -2.221; C -4.171 0.694 -1.080; C -2.917 -0.132 -1.337; N -2.036 -0.282 -0.200; C -2.697 -0.898 0.938; C -3.309 -2.267 0.681; H -4.846 0.212 -0.370; H -4.723 0.837 -2.011; H -3.918 1.681 -0.684; H -3.230 -1.116 -1.718; H -2.344 0.325 -2.142; H -3.479 -0.231 1.332; H -1.968 -0.992 1.745; H -3.689 -2.691 1.613; H -4.143 -2.219 -0.022; H -2.564 -2.953 0.276; C 4.023 -1.005 0.868; C 3.010 -1.033 -0.270; N 2.056 0.058 -0.254; C 2.713 1.350 -0.416; C 3.742 1.470 -1.534; H 3.519 -1.016 1.837; H 4.674 -1.880 0.817; H 4.659 -0.119 0.832; H 2.460 -1.969 -0.229; H 3.560 -1.049 -1.222; H 1.937 2.098 -0.578; H 3.210 1.637 0.523; H 4.053 2.513 -1.625; H 3.335 1.157 -2.496; H 4.640 0.880 -1.341; C -0.168 3.625 -1.394; C -0.956 2.345 -1.634; N -0.138 1.144 -1.649; C 0.549 0.931 -2.905; C -0.336 0.440 -4.043; H -0.824 4.496 -1.467; H 0.277 3.618 -0.398; H 0.634 3.751 -2.124; H -1.517 2.439 -2.573; H -1.710 2.247 -0.851; H 1.048 1.858 -3.222; H 1.344 0.204 -2.735; H -1.151 1.135 -4.255; H 0.250 0.335 -4.959; H -0.775 -0.530 -3.806; C 1.466 2.788 2.692; C 1.038 1.339 2.521; N -0.092 1.145 1.619; C -1.276 1.904 2.011; C -1.763 1.618 3.423; H 0.708 3.389 3.196; H 1.675 3.246 1.724; H 2.376 2.834 3.293; H 0.804 0.914 3.506; H 1.877 0.764 2.131; H -2.070 1.667 1.305; H -1.081 2.979 1.909; H -2.708 2.137 3.597; H -1.058 1.956 4.184; H -1.932 0.550 3.567"}}, {"species": "H2O", "name": "water", "formula": "H2O", "smiles": "O", "spin": "singlet"}, {"species": "Ta(NEt2)4(OH)", "name": "tetrakis(diethylamido)(hydroxo)tantalum", "formula": "C16H41N4OTa", "spin": "singlet", "starts_relaxed": {"by the learned potential": 80, "by DFT, until clearly higher": 3}, "in_PBE0-D3(BJ)": {"bonds_to_the_centre": [{"ligand": "NEt2", "count": 2, "distances_Å": {"Ta–N": 1.99}, "bond_order": 1.02, "relaxed_force_constant_N_per_m": 327, "ligand's_intrinsic_charge_e": -0.26}, {"ligand": "NEt2", "count": 1, "distances_Å": {"Ta–N": 2.041}, "bond_order": 0.88, "relaxed_force_constant_N_per_m": 268, "ligand's_intrinsic_charge_e": -0.31}, {"ligand": "NEt2", "count": 1, "distances_Å": {"Ta–N": 2.06}, "bond_order": 0.86, "relaxed_force_constant_N_per_m": 260, "ligand's_intrinsic_charge_e": -0.34}, {"ligand": "OH", "count": 1, "distances_Å": {"Ta–O": 1.957}, "bond_order": 0.86, "relaxed_force_constant_N_per_m": 301, "ligand's_intrinsic_charge_e": -0.42}], "angles_degrees": {"N–Ta–N": [90, 95, 96, 111, 164], "N–Ta–O": [80, 86, 116, 132]}, "centre's_charge_e": {"intrinsic": 1.6, "Bader": 2.75}, "dipole_moment_D": 2.06, "highest_filled_level_eV": -5.41, "orbital_gap_eV": 5.1, "zero_point_energy_kJ_per_mol": 1499.2, "entropy_at_298_K_J_per_mol_K": 802, "strongest_harmonic_infrared_bands_[cm⁻¹,km/mol]": [[896, 142], [1044, 217], [2997, 150], [3052, 172], [3123, 189]], "atoms_Å": "Ta 0.000 0.000 0.000; C -1.216 -3.191 -2.376; C -0.685 -1.766 -2.380; N -1.190 -0.923 -1.300; C -2.648 -0.882 -1.242; C -3.311 -0.407 -2.526; H -0.708 -3.776 -3.145; H -2.286 -3.236 -2.584; H -1.039 -3.673 -1.413; H 0.401 -1.794 -2.299; H -0.916 -1.304 -3.350; H -2.927 -0.222 -0.425; H -3.040 -1.873 -0.980; H -2.918 0.564 -2.832; H -4.386 -0.303 -2.367; H -3.168 -1.105 -3.353; C -3.263 0.808 2.163; C -1.963 1.571 1.954; N -1.380 1.360 0.643; C -1.930 2.261 -0.355; C -1.420 3.692 -0.268; H -3.689 1.028 3.146; H -4.013 1.072 1.413; H -3.078 -0.265 2.103; H -1.247 1.252 2.710; H -2.144 2.641 2.115; H -1.700 1.872 -1.352; H -3.028 2.263 -0.291; H -1.632 4.137 0.705; H -1.896 4.315 -1.028; H -0.343 3.722 -0.428; C 1.888 2.321 1.247; C 2.009 2.325 -0.263; N 1.165 1.341 -0.904; C 1.383 1.250 -2.337; C 0.858 2.437 -3.129; H 2.575 3.047 1.683; H 2.137 1.341 1.662; H 0.875 2.572 1.563; H 1.781 3.333 -0.635; H 3.057 2.135 -0.546; H 2.460 1.130 -2.535; H 0.906 0.341 -2.712; H -0.219 2.549 -2.990; H 1.335 3.371 -2.828; H 1.052 2.295 -4.194; C 1.818 -3.870 -0.405; C 1.235 -2.727 0.413; N 1.513 -1.395 -0.097; C 2.928 -1.157 -0.311; C 3.791 -1.261 0.940; H 1.446 -4.824 -0.026; H 2.907 -3.899 -0.355; H 1.531 -3.787 -1.454; H 0.150 -2.852 0.461; H 1.589 -2.839 1.454; H 3.321 -1.852 -1.065; H 3.040 -0.160 -0.733; H 4.827 -1.006 0.708; H 3.789 -2.269 1.360; H 3.440 -0.576 1.715; O -0.177 -0.545 1.871; H 0.472 -1.170 2.191"}}, {"species": "HNEt2", "name": "diethylamine", "formula": "C4H11N", "smiles": "CCNCC", "spin": "singlet"}], "run_times": ["search over shapes, conformers and spins, with the learned potential OrbMol-v2, 4 runs (3 to 76 atoms): 13 to 5,278 s each on 4 vCPUs (AMD EPYC).", "PBE0-D3(BJ) relaxations and vibrations, in the DFT code (76 atoms): 95 s on one H200.", "single points in four functionals, with PBE0's charges and bond orders, in the DFT code, 2 runs (76 to 79 atoms): 56 to 67 s each on one H200.", "PBE0-D3(BJ) relaxations and vibrations, in the DFT code, 2 runs (3 to 16 atoms): 7 to 40 s each on 4 vCPUs (AMD EPYC).", "single points in four functionals, with PBE0's charges and bond orders, in the DFT code, 2 runs (3 to 16 atoms): 13 to 66 s each on 4 vCPUs (AMD EPYC).", "PBE0-D3(BJ) relaxations and vibrations, in the DFT code (63 atoms): 2,958 s on 32 vCPUs (AMD EPYC).", "single points in four functionals, with PBE0's charges and bond orders, in the DFT code (63 atoms): 884 s on 32 vCPUs (AMD EPYC).", "PBE0 single points without and with spin–orbit coupling, in the DFT code, 3 runs (63 to 79 atoms): 36 to 119 s each on 32 vCPUs (AMD EPYC).", "PBE0 single points without and with spin–orbit coupling, in the DFT code, 2 runs (3 to 16 atoms): 3 to 6 s each on 4 vCPUs (AMD EPYC).", "search for the saddle point, with the learned potential OrbMol-v2 (79 atoms): 8,591 s on 4 vCPUs (AMD EPYC).", "PBE0-D3(BJ) saddle search and vibrations, in the DFT code (79 atoms): 85 s on one H200."]}